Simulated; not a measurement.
{"formula": "K2BaHgAs2", "space_group": "Pmc2_1", "property": "electric field gradients and quadrupole couplings", "method": {"name": "r²SCAN+rVV10", "program": "dft", "known_error": "These runs use's own PAW data, which differ from the ground state's."}, "notes": ["The gradients are for atoms at rest. Vzz is the tensor's principal value of largest size. A coupling is the size of eQVzz/h, for the isotope's tabulated quadrupole moment Q (Stone, IAEA, INDC(NDS)-0833, 2021). A site's number counts its element's sites in the structure's order.", "Spin–orbit coupling is left out, which can move the gradients at and beside Hg. In our tests it moved some heavy elements' by next to nothing, and Bi's in Bi₂Se₃ by over half.", "We haven't compared a gradient at Hg with measurement, so the known error doesn't cover it."], "caution": "Some of these results are doubtful; see the notes after them.", "structure": {"cell": {"a": 4.661, "b": 9.216, "c": 8.658}, "sites": [["K", "2a", 0, 0.1719, 0], ["K", "2b", 0.5, 0.0744, 0.3282], ["Ba", "2a", 0, 0.4564, 0.3786], ["Hg", "2b", 0.5, 0.3163, 0.664], ["As", "2a", 0, 0.1651, 0.6235], ["As", "2b", 0.5, 0.3906, 0.1086]], "relaxed_in": "r²SCAN+rVV10", "starting_structure": "a calculated one from the Alexandria database"}, "values": {"sites": {"K1": {"Vzz_1e21_V_per_m2": -1.45, "asymmetry": 0.87, "isotope": "39K", "quadrupole_coupling_size_MHz": 2.11, "highest_NQR_line_MHz": 1.18}, "K2": {"Vzz_1e21_V_per_m2": 1.43, "asymmetry": 0.83, "isotope": "39K", "quadrupole_coupling_size_MHz": 2.09, "highest_NQR_line_MHz": 1.16}, "Ba": {"Vzz_1e21_V_per_m2": 12.1, "asymmetry": 0.09, "isotope": "137Ba", "quadrupole_coupling_size_MHz": 69.1, "highest_NQR_line_MHz": 34.6}, "Hg": {"Vzz_1e21_V_per_m2": 46.5, "asymmetry": 0.01, "Vzz_axis": "along c", "isotope": "201Hg", "quadrupole_coupling_size_MHz": 435, "highest_NQR_line_MHz": 217}, "As1": {"Vzz_1e21_V_per_m2": -17.9, "asymmetry": 0.9, "isotope": "75As", "quadrupole_coupling_size_MHz": 135, "highest_NQR_line_MHz": 76.0}, "As2": {"Vzz_1e21_V_per_m2": 21.7, "asymmetry": 0.57, "isotope": "75As", "quadrupole_coupling_size_MHz": 163, "highest_NQR_line_MHz": 85.7}}}, "ground_state": {"method": "r²SCAN+rVV10", "program": "dft", "energy_above_hull_meV_per_atom": 14, "magnetic_order": "none"}, "notes_on_the_results": {"notes": ["Among the atoms of Hg, Vzz lies along 2 different directions.", "At K1, K2, Ba, As1 and As2, a coarser mesh of k-points may change the gradient by up to a quarter, or by 0.04 × 10²¹ V/m² where it is small.", "Where the asymmetry is near 1, Vzz's sign and axis say little.", "The remaining notes are on the crystal's structure and ground state.", "The ground state's bands, in r²SCAN+rVV10, touch or overlap only slightly, and that functional can close a real gap."]}, "run_times": {"this_property": ["r²SCAN+rVV10 single point with electric field gradients (12 atoms, 500 k-points): 2.3 min on 4 vCPUs (Intel Xeon).", "r²SCAN+rVV10 single point with electric field gradients on a coarser k-mesh as a check (12 atoms, 270 k-points): 2.5 min on 4 vCPUs (Intel Xeon).", "Together these used 19 vCPU-minutes."]}}